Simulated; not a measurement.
{"formula": "Sr4InAl", "space_group": "P-1", "property": "electric field gradients and quadrupole couplings", "method": {"name": "r²SCAN", "program": "dft", "known_error": "In our tests on 74 crystals, none a known magnet or with a U, 83 quadrupole couplings lay typically 10% from the measured ones, but small ones can be far off, and in four salts with nearly degenerate d orbitals Fe's Mössbauer splittings were mostly 1.6 to 3 times too large."}, "notes": ["The gradients are for atoms at rest. Vzz is the tensor's principal value of largest size. A coupling is the size of eQVzz/h, for the isotope's tabulated quadrupole moment Q (Stone, IAEA, INDC(NDS)-0833, 2021). A site's number counts its element's sites in the structure's order.", "Spin–orbit coupling is left out, which can move the gradients at and beside In. In our tests it moved some heavy elements' by next to nothing, and Bi's in Bi₂Se₃ by over half.", "The gradients are those of the magnetic state, whose order, uneven filling of the orbitals or slight distortion can give a site a gradient or an asymmetry that the structure's symmetry forbids. Where it makes a site's atoms differ, the largest is given. An NQR line leaves out the hyperfine field of that order, which would split it."], "caution": "Some of these results are doubtful; see the notes after them.", "structure": {"cell": {"a": 7.097, "b": 8.942, "c": 9.368, "alpha": 113.96, "beta": 101.83, "gamma": 102.89}, "sites": [["Sr", "2i", 0.03, 0.3572, 0.2587], ["Sr", "2i", 0.201, 0.8701, 0.3268], ["Sr", "2i", 0.3938, 0.3988, 0.672], ["Sr", "2i", 0.3985, 0.165, 0.9468], ["In", "2i", 0.4064, 0.7771, 0.6446], ["Al", "2i", 0.1791, 0.4868, 0.9927]], "relaxed_in": "r²SCAN", "starting_structure": "a calculated one from the Alexandria database"}, "values": {"sites": {"Sr1": {"Vzz_1e21_V_per_m2": -5.18, "asymmetry": 0.9, "isotope": "87Sr", "quadrupole_coupling_size_MHz": 38.2, "highest_NQR_line_MHz": 5.93}, "Sr2": {"Vzz_1e21_V_per_m2": -4.71, "asymmetry": 0.9, "isotope": "87Sr", "quadrupole_coupling_size_MHz": 34.7, "highest_NQR_line_MHz": 5.39}, "Sr3": {"Vzz_1e21_V_per_m2": -5.57, "asymmetry": 0.89, "isotope": "87Sr", "quadrupole_coupling_size_MHz": 41.0, "highest_NQR_line_MHz": 6.38}, "Sr4": {"Vzz_1e21_V_per_m2": 3.74, "asymmetry": 0.79, "isotope": "87Sr", "quadrupole_coupling_size_MHz": 27.6, "highest_NQR_line_MHz": 4.36}, "In": {"Vzz_1e21_V_per_m2": 12.6, "asymmetry": 0.53, "isotope": "115In", "quadrupole_coupling_size_MHz": 236, "highest_NQR_line_MHz": 38.3}, "Al": {"Vzz_1e21_V_per_m2": -1.45, "asymmetry": 0.74, "Vzz_axis": "towards a neighbouring Al", "isotope": "27Al", "quadrupole_coupling_size_MHz": 5.14, "highest_NQR_line_MHz": 1.42}}}, "ground_state": {"method": "r²SCAN", "program": "dft", "energy_above_hull_meV_per_atom": 59, "magnetic_order": "antiferromagnetic"}, "notes_on_the_results": {"notes": ["By Löwdin's projections, Al's p orbital along the axis of Vzz holds 0.83 electrons, and the two across it 0.86 each on average. These counts move charge from anions to cations, so they compare only between sites with like neighbours, and to about 0.03 electron. In our tests an imbalance of under 0.2 electron followed the gradient poorly.", "At Sr1, Sr2, Sr3, Sr4 and In, a coarser mesh of k-points may change the gradient by up to a quarter, or by 0.04 × 10²¹ V/m² where it is small.", "Where the asymmetry is near 1, Vzz's sign and axis say little.", "The remaining notes are on the crystal's structure and ground state.", "The crystal's relaxation began in space group C2/c with 12 atoms in the primitive cell, and didn't keep that symmetry.", "DFT often gives a metal weak moments that the real one lacks, so this one's may not be real.", "Against the structure on which the magnetic orders were first compared, the lowest one's relaxation strains the crystal by up to 5.0% and shifts atoms by up to 0.45 Å."]}, "run_times": {"this_property": ["r²SCAN single point with electric field gradients, 2 runs (24 atoms, spin-polarised): 5.4 min (105 k-points) and 8.5 min (192 k-points) on 16 vCPUs (AMD EPYC).", "r²SCAN single point (24 atoms, 105 k-points, spin-polarised): 5.4 min on 16 vCPUs (AMD EPYC).", "Together these used 5.1 vCPU-hours."]}}